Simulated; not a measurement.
{"formula": "Cu3MgV4O14", "space_group": "P1", "property": "surface energy and band edges", "of": {"face": "(1 -1 2)", "terminations": ["O, with O at 0.28 Å and O at 1.15 Å beneath it as cut", "O, with O at 0.09 Å and 3 O at 1.07 Å beneath it as cut"]}, "method": {"name": "r²SCAN on a slab", "program": "dft"}, "notes": ["The cut isn't flat, but goes round some atoms.", "The cut breaks 7.3 Cu–O (1.89 to 2.25 Å) and 3.1 Mg–O (2.01 to 2.04 Å) bonds per nm², for the two new faces together.", "The slab's two sides differ, so its energy and stress are their means, and any pair of numbers is in the order of the terminations.", "The slab is bare and stoichiometric. A learned potential (PET-OMat) chose its cut.", "The remaining notes are on the crystal's structure and ground state.", "r²SCAN can choose the wrong magnetic order, or give one to a crystal that really has none."], "caution": "Some of these results are doubtful; see the notes after them.", "structure": {"cell": {"a": 5.527, "b": 5.597, "c": 10.099, "alpha": 104.09, "beta": 103.53, "gamma": 92.44}, "sites": [["Cu", "1a", 0, 0, 0], ["Cu", "1a", 0.15, 0.8525, 0.5014], ["Cu", "1a", 0.6239, 0.6094, 0.5285], ["Mg", "1a", 0.7969, 0.4965, 0.0368], ["V", "1a", 0.3793, 0.7779, 0.225], ["V", "1a", 0.3805, 0.6789, 0.7998], ["V", "1a", 0.8403, 0.2293, 0.3022], ["V", "1a", 0.9393, 0.2286, 0.7272], ["O", "1a", 0.0335, 0.0627, 0.3846], ["O", "1a", 0.0856, 0.7641, 0.1162], ["O", "1a", 0.1998, 0.8654, 0.8763], ["O", "1a", 0.2519, 0.3666, 0.7684], ["O", "1a", 0.3759, 0.7174, 0.3856], ["O", "1a", 0.3906, 0.7378, 0.6382], ["O", "1a", 0.5308, 0.077, 0.2566], ["O", "1a", 0.5354, 0.5737, 0.1427], ["O", "1a", 0.6651, 0.7148, 0.9097], ["O", "1a", 0.7506, 0.4035, 0.6487], ["O", "1a", 0.8476, 0.5146, 0.4099], ["O", "1a", 0.8651, 0.2198, 0.8845], ["O", "1a", 0.9222, 0.2493, 0.1499], ["O", "1a", 0.9178, 0.9437, 0.6154]], "relaxed_in": "r²SCAN", "starting_structure": "a calculated one from the Materials Project", "slab": {"atoms": 132, "thickness_A": 18.4, "surface_cell": {"a": 7.7, "b": 12.85, "gamma": 105.3}}}, "values": {"mean_surface_energy_J_per_m2": null, "ionisation_energy_eV": null, "electron_affinity_eV": null}, "ground_state": {"method": "r²SCAN", "program": "dft", "energy_above_hull_meV_per_atom": 4, "magnetic_order": "ferrimagnetic"}, "notes_on_the_results": {"notes": ["As cut, the slab has an electric field inside, from a polar cut or from charge that passes between its sides, and it wasn't relaxed. Another termination of this face needn't have one. Such a field tilts a slab's levels, and makes its energy depend on its thickness. So its figures are unreliable, and none is given as a value.", "The remaining notes are on the crystal's structure and ground state.", "Without a U, the gap in r²SCAN of a compound with moments on an open d shell can be several times too narrow."], "on_the_method": {"known_error": "None applies, since it gives no value."}}, "run_times": {"this_property": ["The learned potential PET-OMat, first guess at the structure, which DFT may not use (22 atoms): 17 s on 4 vCPUs (AMD EPYC).", "The learned potential PET-OMat, screening and relaxations of candidate slabs, 4 runs (at most 96 atoms): from 2.3 min (1 face) to 10 min (16 faces) on 16 vCPUs, summing to 20 min.", "r²SCAN single point, 20 runs (spin-polarised): from 18 s (44 atoms, 6 k-points, cell with vacuum) to 17 min (66 atoms, 60 k-points, cell with vacuum) on 16 vCPUs, summing to 66 min.", "r²SCAN relaxation in a fixed cell, 4 runs (spin-polarised, cell with vacuum): from 64 s (44 atoms, 9 k-points, 6 steps) to 6.1 min (66 atoms, 12 k-points, 8 steps) on 16 vCPUs (Intel Xeon), summing to 13 min.", "r²SCAN single point with band energies, 3 runs (spin-polarised): from 21 s (22 atoms, 32 k-points, bands at 1 k-point) to 9.2 min (66 atoms, 36 k-points, bands at 38 k-points, cell with vacuum) on 16 vCPUs (Intel Xeon), summing to 17 min.", "HSE06 single point with band energies (22 atoms, 32 k-points, bands at 3 k-points, spin-polarised): 2.0 min on 16 vCPUs (AMD EPYC).", "HSE06 single point, 2 runs (44 atoms, spin-polarised, cell with vacuum): 4.0 min (9 k-points) and 5.5 min (6 k-points) on 16 vCPUs (Intel Xeon).", "Together these used 34 vCPU-hours.", "These runs were for 4 cuts of its faces together."]}}